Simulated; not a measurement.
{"material": "amorphous Si₉₅H₅ at 2.219 g/cm³", "family": "covalent amorphous films", "design": {"base": "Si", "second": "H", "second_percent": 5, "third": null, "third_percent": 0, "fourth": null, "fourth_percent": 0, "packing": 96}, "nominal_atomic_percent": {"H": 5.0, "Si": 95.0}, "method": "One cell of this glass, which learned potentials quenched from the melt and DFT then relaxed. One cell's values scatter about the glass's. Springs hindered gas molecules from forming while it was hot, and where there is Si they also hinder any O from bonding to C or H. The density is an input. So fast a quench leaves far more dangling bonds than a real film has, and the composition may really crystallise or unmix. VASP then calculated the cells in r²SCAN+rVV10 at one k-point, without spin. A cell counts as relaxed if no force is over 0.15 eV/Å. A learned potential proposes how the ions follow a strain or a field, and directions in which it slides are pinned. That can leave one cell's modulus a fifth too high. The moduli are Voigt's averages, an upper bound. Neighbours are counted within 0.4 Å of the sum of their covalent radii but not across four-membered rings, and their means are over the atoms other than hydrogen. The mean bond length averages each kind of bond's median, and leaves out bonds to hydrogen. The formation energy is from the elements' crystals and molecules, whose runs had their own cutoff and k-meshes, with no correction. The electrons' responses are plain r²SCAN's. The spectrum is of independent electrons on a finer mesh, with the empty bands raised by HSE06's shift. The index is at 633 nm, from ε∞ in a finite field, with that spectrum's dispersion. A defect's absorption can pull a cell's index below √ε∞.", "check_against_measurements": {"summary": "Against measurements on deposited films, at their measured densities, this method's mean error, and its root-mean-square error in a change, were: Young's modulus 15% high and 31% (9 cases, and 4 with no value); index 31% high and 76% (10 cases, and 7 with no value); dielectric constant κ 4% low and 23% (13 cases, and 1 with no value). Over amorphous materials of all sorts, they were 1% high and 2% for 50 bond lengths, and 1% high and 13% for 53 coordination numbers. The index did no better than predicting no change. No formation energy or thermal conductivity was compared.", "properties": {"Young's modulus": {"bar": "missed, with an error in a change of 31%, against a bar of 22% and 143% for predicting no change", "least_change_taken_as_resolved": "37%"}, "dielectric constant κ": {"bar": "missed, with an error in a change of 23%, against a bar of 15% and 40% for predicting no change", "least_change_taken_as_resolved": "27%"}, "mean bond length": {"bar": "missed, with an error in a change of 2.7% among films, against a bar of 2% and 22% for predicting no change", "least_change_taken_as_resolved": "4%"}, "mean coordination number": {"bar": "missed, with an error in a change of 13% (15% among films), against a bar of 10% and 69% for predicting no change", "least_change_taken_as_resolved": "17%"}}, "failed": {"refractive index": "an error in a change of 76%, against a bar of 3.5% and 18% for predicting no change"}}, "doubts": ["Its gap in r²SCAN is under 0.25 eV on the spectrum's finer mesh, and defect levels often inflate such a cell's ε∞, which here is 14.0."], "atoms_in_the_cell": {"H": 4, "Si": 97}, "density_g_per_cm3": 2.219, "youngs_modulus_gpa": 109.375, "mean_coordination": 3.979, "mean_bond_length_angstrom": 2.359, "formation_energy_ev_per_atom": 0.271, "pressure_gpa": -0.445, "static_dielectric_constant": 14.81, "refractive_index": 4.235, "bulk_modulus_gpa": 70.023, "shear_modulus_gpa": 44.115, "electronic_dielectric_constant": 13.95, "hse06_gap_between_levels_at_gamma_ev": 0.634, "failures": [], "structure_from_the_learned_potential": {"cubic_cell_side_angstrom": 12.686, "positions_angstrom": {"H": [[3.717, 11.177, 8.857], [11.379, 2.711, 12.016], [10.141, 2.374, 2.079], [3.5, 4.138, 6.575]], "Si": [[11.047, 5.154, 2.776], [1.694, 6.075, 4.176], [8.603, 9.013, 4.252], [6.063, 3.289, 7.393], [10.487, 4.488, 5.044], [2.613, 4.925, 7.498], [9.569, 6.07, 1.112], [10.892, 1.516, 9.123], [0.507, 4.085, 7.779], [0.278, 7.769, 11.748], [5.511, 0.879, 2.432], [3.0, 10.739, 5.328], [11.869, 1.101, 6.978], [2.975, 6.844, 2.26], [12.629, 3.514, 2.092], [6.965, 1.293, 10.828], [8.029, 4.212, 0.856], [6.692, 10.367, 4.771], [6.238, 7.926, 1.442], [7.546, 2.904, 9.155], [11.786, 10.04, 5.685], [4.643, 1.466, 10.472], [1.149, 3.633, 4.182], [5.174, 6.585, 9.249], [4.287, 8.783, 2.423], [3.47, 12.499, 1.902], [1.153, 10.465, 6.804], [0.947, 7.262, 9.474], [11.917, 5.947, 8.4], [11.527, 3.211, 10.617], [6.11, 5.784, 7.189], [4.444, 2.879, 3.233], [4.066, 2.675, 8.483], [10.558, 0.508, 12.654], [8.449, 5.013, 9.718], [2.919, 5.894, 9.61], [1.075, 0.595, 9.886], [9.173, 11.405, 0.934], [12.504, 1.304, 1.246], [8.482, 1.951, 12.616], [2.039, 8.658, 7.961], [11.613, 12.551, 10.581], [8.309, 6.343, 7.805], [9.324, 1.567, 3.038], [2.563, 10.546, 11.598], [12.25, 3.16, 5.86], [1.095, 6.818, 0.997], [9.994, 8.942, 10.493], [8.327, 0.046, 6.798], [10.012, 8.587, 6.231], [2.391, 4.214, 11.144], [7.578, 4.82, 3.176], [2.844, 0.164, 11.28], [0.31, 10.07, 12.025], [10.546, 12.11, 6.026], [5.431, 8.81, 9.928], [5.324, 5.08, 3.598], [8.137, 7.175, 2.702], [12.02, 9.282, 3.32], [4.375, 3.248, 11.934], [3.197, 3.134, 1.246], [2.102, 1.172, 0.566], [10.666, 5.31, 10.281], [8.452, 10.161, 11.777], [2.268, 12.547, 3.888], [3.422, 9.857, 9.505], [3.026, 10.326, 1.235], [8.598, 3.208, 4.543], [4.963, 5.973, 1.473], [11.839, 10.326, 10.012], [7.037, 10.049, 8.812], [3.136, 1.247, 6.914], [8.732, 0.85, 8.911], [1.205, 0.046, 7.611], [4.873, 6.749, 5.382], [0.129, 12.422, 2.897], [1.438, 4.569, 0.627], [7.766, 11.79, 10.24], [7.725, 0.562, 1.615], [2.665, 6.887, 6.233], [7.171, 1.823, 5.763], [8.859, 8.605, 8.378], [9.96, 10.365, 2.885], [4.703, 9.127, 4.65], [6.819, 6.227, 10.891], [10.329, 6.285, 6.599], [0.642, 10.433, 1.724], [6.053, 0.056, 4.498], [10.627, 12.439, 3.778], [0.971, 2.939, 9.795], [2.818, 2.028, 4.7], [12.506, 6.968, 2.989], [4.57, 12.222, 6.25], [6.744, 8.462, 11.89], [10.71, 7.054, 11.821], [6.013, 4.773, 12.477], [6.563, 11.187, 6.921]]}}, "structure_relaxed_by_dft": {"cubic_cell_side_angstrom": 12.686, "positions_angstrom": {"H": [[3.699, 11.23, 8.838], [11.368, 2.74, 12.0], [10.151, 2.312, 2.036], [3.55, 4.101, 6.828]], "Si": [[11.032, 5.153, 2.771], [1.688, 6.094, 4.15], [8.598, 9.025, 4.265], [6.197, 3.273, 7.393], [10.475, 4.503, 5.04], [2.557, 5.025, 7.451], [9.568, 6.112, 1.106], [10.875, 1.555, 9.08], [0.495, 4.087, 7.763], [0.306, 7.781, 11.742], [5.513, 0.895, 2.436], [3.013, 10.781, 5.357], [11.852, 1.117, 6.955], [2.979, 6.84, 2.233], [12.615, 3.521, 2.062], [6.954, 1.274, 10.926], [8.029, 4.231, 0.868], [6.698, 10.412, 4.76], [6.227, 7.943, 1.446], [7.528, 2.886, 9.279], [11.778, 10.034, 5.678], [4.657, 1.336, 10.586], [1.131, 3.659, 4.157], [5.175, 6.583, 9.278], [4.269, 8.783, 2.432], [3.468, 12.502, 1.903], [1.139, 10.461, 6.797], [0.947, 7.245, 9.474], [11.896, 5.943, 8.407], [11.528, 3.229, 10.598], [6.094, 5.788, 7.209], [4.434, 2.911, 3.204], [4.458, 2.088, 8.39], [10.557, 0.525, 12.63], [8.443, 5.006, 9.77], [2.922, 5.861, 9.592], [1.037, 0.573, 9.88], [9.171, 11.418, 0.941], [12.496, 1.294, 1.249], [8.482, 1.963, 12.67], [2.009, 8.671, 7.968], [11.557, 12.558, 10.533], [8.306, 6.313, 7.837], [9.359, 1.544, 3.052], [2.577, 10.504, 11.597], [12.24, 3.17, 5.84], [1.075, 6.816, 0.997], [10.009, 8.955, 10.484], [8.349, 0.062, 6.795], [10.0, 8.591, 6.25], [2.372, 4.196, 11.121], [7.568, 4.839, 3.168], [2.781, 0.126, 11.288], [0.318, 10.084, 11.98], [10.537, 12.101, 6.049], [5.42, 8.83, 9.907], [5.314, 5.104, 3.581], [8.12, 7.192, 2.711], [12.029, 9.28, 3.314], [4.367, 3.249, 11.884], [3.195, 3.13, 1.206], [2.084, 1.165, 0.562], [10.66, 5.329, 10.3], [8.462, 10.168, 11.778], [2.259, 12.555, 3.886], [3.421, 9.896, 9.474], [3.026, 10.33, 1.242], [8.614, 3.223, 4.501], [4.955, 5.98, 1.44], [11.861, 10.332, 9.953], [7.049, 10.081, 8.836], [2.992, 1.257, 6.863], [8.738, 0.868, 8.907], [1.141, 0.01, 7.614], [4.879, 6.778, 5.379], [0.132, 12.404, 2.897], [1.438, 4.566, 0.603], [7.814, 11.83, 10.257], [7.728, 0.554, 1.657], [2.651, 6.947, 6.191], [7.224, 1.832, 5.729], [8.844, 8.59, 8.403], [9.967, 10.357, 2.881], [4.712, 9.173, 4.652], [6.828, 6.248, 10.926], [10.312, 6.288, 6.603], [0.637, 10.425, 1.693], [6.032, 0.088, 4.521], [10.648, 12.419, 3.802], [0.961, 2.921, 9.77], [2.797, 2.059, 4.655], [12.483, 6.965, 2.986], [4.588, 12.25, 6.321], [6.736, 8.494, 11.897], [10.73, 7.079, 11.831], [6.007, 4.754, 12.465], [6.587, 11.202, 6.939]]}}, "run_times": ["melt and quenches on learned NEPs in LAMMPS, and an anneal on PET-MAD-S 1.6, 6 runs (101 to 106 atoms): 5,113 to 5,543 s each on 4 vCPUs (AMD EPYC).", "r²SCAN+rVV10 relaxation in VASP, 6 runs (101 to 106 atoms): 235 to 484 s each on 16 vCPUs (AMD EPYC).", "r²SCAN response to a field in VASP, 3 runs (101 to 106 atoms): 1,505 to 1,622 s each on 16 vCPUs (AMD EPYC).", "r²SCAN+rVV10 force constants in VASP, 3 runs (101 to 106 atoms): 418 to 585 s each on 16 vCPUs (AMD EPYC).", "r²SCAN+rVV10 elastic constants in VASP, 6 runs (101 to 106 atoms): 515 to 1,047 s each on 16 vCPUs (AMD EPYC).", "HSE06 levels in VASP, 4 runs (101 to 106 atoms): 76 to 263 s each on 16 vCPUs (AMD EPYC, Intel Xeon).", "r²SCAN optical spectrum in VASP, 4 runs (101 to 106 atoms): 217 to 575 s each on 16 vCPUs (AMD EPYC, Intel Xeon).", "r²SCAN response to a field in VASP, with no result: 60 s on 16 vCPUs (AMD EPYC)."]}